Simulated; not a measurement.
{"material": "amorphous Hf₀.₆Y₀.₄O₁.₈ on InP", "family": "amorphous insulators on silicon, germanium and other cubic channels", "design": {"channel": "InP", "host": "Hf", "guest": "Y", "share": 0.4, "nitrogen": 0}, "what": "one periodic stack of amorphous Hf₀.₆Y₀.₄O₁.₈ and InP(001), with two interfaces", "formula": "Hf30In48Y20O102P40", "method": "A stack is periodic, with two abrupt interfaces on InP(001), and has no native oxide, interlayer, hydrogen or fixed charge. Both of the channel's faces end in In. The insulator has just enough extra anions to take the electrons of the faces' cut bonds. The insulator was melted and quenched between the faces by the learned potential PET-MAD, with every mass set to 25 u, under restraints that keep the channel whole, its back bonds free of anions, the anions apart and the film unpolarised. Then r²SCAN relaxed it for up to about eight steps at one k-point, with the channel's inner planes held, and lined up the two sides by the potentials at their atoms. The insulator's edges are medians over 6 cells of the glass alone, which PET-MAD quenched and r²SCAN relaxed. They are from PBE0 with 1/ε∞ of exact exchange, in one snapshot of PET-MAD's zero-point and 300 K vibrations. The channel's edges are HSE06's at r²SCAN's lattice, with the valence edge raised as spin–orbit coupling raises r²SCAN's. The code is our DFT code, but for the channel's lattice and spin–orbit shift and the glass's ε∞, which are VASP's.", "check_against_measurements": {"summary": "This method failed its check, against internal photoemission from one group on 12 channels and photoemission from seven groups on silicon. Between channels, a change in the insulator's conduction edge over the channel's valence edge was 0.68 eV off (root mean square), where 0.5 was allowed and predicting no change gives 0.70. A change of insulator was 0.69 eV off for electrons, against 0.64, and 0.87 for holes, against 0.92. Without silica, both were about twice as far off as predicting no change. Against internal photoemission, the conduction edges of insulators other than silica lay 0.5 eV too low on silicon, on average, and 0.5 eV too high on germanium. Barriers for holes were 0.7 eV too high on average, and Al₂O₃'s and HfO₂'s on silicon 0.9 to 2.3 eV too high. Nine of the alloy channels weren't compared, SiGe among them. The channel's gap, which the barrier for electrons subtracts, is unchecked, as are the density, the permittivity and the bonds.", "properties": {}}, "caveats": ["The potential feels no long-range field, and it sets where the ions near the interface end up, and so the interface's dipole. Melting eight pairs again in r²SCAN moved their mean barriers by up to 0.7 eV, and the standard errors leave that out.", "A stack has a gap if r²SCAN gives it over 0.3 eV at its one k-point. The others are averaged in, and the mean is unsound if they are the majority.", "By our own rule, a cell is partly crystallised if its cations' strongest Bragg peak is over half a perfect crystal's. Glassy ones have 0.15 to 0.4 of it, and some lie between.", "The hybrid's gaps of these glasses can miss those of real films by about 2 eV either way. Silica's is 9.9 eV against a measured 8.9 (Afanas'ev and Stesmans, 2000)."], "this_stack": {"electron_barrier_ev": 2.63, "hole_barrier_ev": 2.271, "r2scan_gap_at_one_k_point_ev": 1.799}, "mean_of_all_stacks": {"electron_barrier_ev": 2.725, "hole_barrier_ev": 2.173, "percent_with_a_gap": 100.0}, "partly_crystallised": false, "strongest_bragg_peak_of_the_cations": 0.189, "mean_atom_of_the_channel_faces": {"bonds_to_insulator_anions": 2.438, "bonds_to_insulator_cations": 0.188, "bonds_along_the_face": 0.0, "share_with_under_four_bonds": 0.0}, "largest_force_left_ev_angstrom": 0.052, "quench_ps": 13.8, "structure_from_learned_potential": {"lattice_angstrom": [[11.81, 0.0, 0.0], [0.0, 11.81, 0.0], [0.0, 0.0, 31.963]], "sites_fractional": [["In", 0.0452, 0.0295, 0.4649], ["In", 0.2788, 0.245, 0.4769], ["In", 0.0188, 0.5158, 0.452], ["In", 0.2368, 0.7528, 0.4631], ["In", 0.5051, 0.9775, 0.4701], ["In", 0.7318, 0.2259, 0.4547], ["In", 0.5435, 0.5352, 0.4715], ["In", 0.76, 0.7582, 0.4571], ["P", 0.1428, 0.3679, 0.4183], ["P", 0.3833, 0.1192, 0.4211], ["P", 0.1265, 0.8801, 0.413], ["P", 0.382, 0.625, 0.424], ["P", 0.6216, 0.383, 0.4176], ["P", 0.8893, 0.1228, 0.4189], ["P", 0.6284, 0.8788, 0.4145], ["P", 0.8776, 0.6287, 0.4122], ["In", 0.0084, 0.2576, 0.3704], ["In", 0.2575, 0.0064, 0.3704], ["In", 0.0041, 0.7558, 0.3676], ["In", 0.2572, 0.5011, 0.3719], ["In", 0.4964, 0.2492, 0.3719], ["In", 0.7552, 0.0029, 0.3694], ["In", 0.4981, 0.749, 0.3711], ["In", 0.748, 0.4981, 0.3688], ["P", 0.125, 0.125, 0.3233], ["P", 0.375, 0.375, 0.3233], ["P", 0.125, 0.625, 0.3233], ["P", 0.375, 0.875, 0.3233], ["P", 0.625, 0.125, 0.3233], ["P", 0.875, 0.375, 0.3233], ["P", 0.625, 0.625, 0.3233], ["P", 0.875, 0.875, 0.3233], ["In", 0.0, 0.0, 0.2771], ["In", 0.25, 0.25, 0.2771], ["In", 0.0, 0.5, 0.2771], ["In", 0.25, 0.75, 0.2771], ["In", 0.5, 0.0, 0.2771], ["In", 0.75, 0.25, 0.2771], ["In", 0.5, 0.5, 0.2771], ["In", 0.75, 0.75, 0.2771], ["P", 0.125, 0.375, 0.2309], ["P", 0.375, 0.125, 0.2309], ["P", 0.125, 0.875, 0.2309], ["P", 0.375, 0.625, 0.2309], ["P", 0.625, 0.375, 0.2309], ["P", 0.875, 0.125, 0.2309], ["P", 0.625, 0.875, 0.2309], ["P", 0.875, 0.625, 0.2309], ["In", 0.0, 0.25, 0.1847], ["In", 0.25, 0.0, 0.1847], ["In", 0.0, 0.75, 0.1847], ["In", 0.25, 0.5, 0.1847], ["In", 0.5, 0.25, 0.1847], ["In", 0.75, 0.0, 0.1847], ["In", 0.5, 0.75, 0.1847], ["In", 0.75, 0.5, 0.1847], ["P", 0.125, 0.125, 0.1386], ["P", 0.375, 0.375, 0.1386], ["P", 0.125, 0.625, 0.1386], ["P", 0.375, 0.875, 0.1386], ["P", 0.625, 0.125, 0.1386], ["P", 0.875, 0.375, 0.1386], ["P", 0.625, 0.625, 0.1386], ["P", 0.875, 0.875, 0.1386], ["In", 0.0046, 0.9965, 0.0912], ["In", 0.25, 0.2474, 0.0894], ["In", 0.0049, 0.4994, 0.0919], ["In", 0.2389, 0.7585, 0.0914], ["In", 0.5047, 0.9947, 0.0903], ["In", 0.752, 0.246, 0.0934], ["In", 0.4921, 0.5063, 0.0949], ["In", 0.7537, 0.7466, 0.0918], ["P", 0.1299, 0.3802, 0.0434], ["P", 0.3859, 0.1199, 0.0409], ["P", 0.1363, 0.89, 0.0396], ["P", 0.3575, 0.6206, 0.0493], ["P", 0.6266, 0.3854, 0.0523], ["P", 0.871, 0.1152, 0.0472], ["P", 0.6213, 0.8599, 0.0424], ["P", 0.8997, 0.6437, 0.0462], ["In", 0.9887, 0.2576, 0.0047], ["In", 0.2744, 0.0057, 0.9836], ["In", 0.0203, 0.7772, 0.9853], ["In", 0.28, 0.4971, 0.9897], ["In", 0.4982, 0.2776, 0.0042], ["In", 0.7683, 0.9695, 0.9984], ["In", 0.4762, 0.7347, 0.9987], ["In", 0.7689, 0.5075, 0.0127], ["O", 0.7123, 0.8557, 0.9465], ["Hf", 0.8965, 0.7673, 0.8209], ["O", 0.3501, 0.6529, 0.8922], ["O", 0.8226, 0.9781, 0.7066], ["O", 0.6629, 0.3651, 0.8113], ["O", 0.7752, 0.2118, 0.7144], ["Y", 0.0496, 0.5542, 0.9097], ["Hf", 0.9404, 0.0708, 0.808], ["O", 0.2125, 0.6658, 0.7489], ["O", 0.152, 0.6939, 0.9477], ["O", 0.5489, 0.7004, 0.8113], ["O", 0.6586, 0.758, 0.7107], ["O", 0.8359, 0.126, 0.6325], ["O", 0.0449, 0.0217, 0.6734], ["O", 0.1663, 0.939, 0.928], ["Hf", 0.4036, 0.7397, 0.8408], ["Hf", 0.889, 0.3253, 0.5464], ["Y", 0.8508, 0.026, 0.5759], ["Y", 0.6608, 0.207, 0.6369], ["O", 0.0618, 0.7942, 0.7922], ["O", 0.5464, 0.3197, 0.5902], ["O", 0.6848, 0.6009, 0.9659], ["O", 0.0167, 0.3849, 0.588], ["O", 0.2184, 0.8366, 0.5819], ["Y", 0.6177, 0.5049, 0.597], ["Hf", 0.7516, 0.2553, 0.9469], ["O", 0.41, 0.8809, 0.8797], ["Y", 0.3651, 0.6788, 0.6023], ["Y", 0.0702, 0.3471, 0.7563], ["O", 0.5468, 0.6869, 0.5833], ["O", 0.3587, 0.3384, 0.9736], ["O", 0.7629, 0.2426, 0.8836], ["O", 0.204, 0.2267, 0.7684], ["O", 0.1184, 0.8035, 0.6803], ["Y", 0.4242, 0.35, 0.6576], ["O", 0.7182, 0.8879, 0.5927], ["O", 0.2088, 0.4511, 0.7102], ["Hf", 0.4317, 0.0531, 0.8745], ["O", 0.6852, 0.5197, 0.7486], ["O", 0.4979, 0.4815, 0.8708], ["O", 0.3283, 0.8825, 0.4949], ["Y", 0.5384, 0.9843, 0.5754], ["Y", 0.9963, 0.889, 0.7291], ["O", 0.2909, 0.6823, 0.6626], ["O", 0.2876, 0.3138, 0.8778], ["O", 0.6576, 0.1266, 0.5729], ["O", 0.2908, 0.3144, 0.5992], ["O", 0.0086, 0.6197, 0.5815], ["Y", 0.1161, 0.5029, 0.5427], ["O", 0.6079, 0.3581, 0.668], ["O", 0.1825, 0.1046, 0.4962], ["O", 0.2416, 0.3853, 0.5145], ["Y", 0.1908, 0.1897, 0.8356], ["O", 0.1027, 0.6464, 0.4924], ["O", 0.4583, 0.1537, 0.6376], ["Y", 0.4038, 0.235, 0.7733], ["Y", 0.1203, 0.3602, 0.6475], ["O", 0.9245, 0.1975, 0.9433], ["O", 0.4715, 0.2009, 0.8389], ["Hf", 0.5879, 0.2524, 0.5342], ["Y", 0.648, 0.3488, 0.7346], ["O", 0.882, 0.9194, 0.791], ["Hf", 0.1325, 0.6357, 0.8112], ["O", 0.2816, 0.9984, 0.6556], ["O", 0.3682, 0.0534, 0.5621], ["Hf", 0.3354, 0.5169, 0.7492], ["Hf", 0.2649, 0.7897, 0.9175], ["O", 0.9765, 0.893, 0.5972], ["O", 0.3212, 0.6033, 0.8106], ["O", 0.8361, 0.3576, 0.9875], ["O", 0.9323, 0.9449, 0.9618], ["O", 0.6119, 0.9323, 0.7671], ["O", 0.4342, 0.868, 0.7106], ["O", 0.6058, 0.1289, 0.4868], ["O", 0.2426, 0.226, 0.6659], ["O", 0.3483, 0.1162, 0.9247], ["Hf", 0.3751, 0.4105, 0.5558], ["O", 0.3717, 0.8332, 0.7885], ["Hf", 0.7008, 0.059, 0.7469], ["O", 0.7913, 0.3975, 0.594], ["O", 0.0991, 0.0252, 0.8249], ["O", 0.9219, 0.6752, 0.944], ["O", 0.33, 0.3994, 0.7991], ["O", 0.1646, 0.5185, 0.8578], ["Hf", 0.6413, 0.2097, 0.832], ["O", 0.9231, 0.0611, 0.8769], ["O", 0.6067, 0.351, 0.9484], ["O", 0.4351, 0.4991, 0.6173], ["Hf", 0.5294, 0.788, 0.7552], ["O", 0.9134, 0.1641, 0.539], ["O", 0.926, 0.7157, 0.72], ["O", 0.9658, 0.4284, 0.5056], ["O", 0.6507, 0.6606, 0.4939], ["O", 0.0001, 0.249, 0.8194], ["O", 0.2197, 0.7858, 0.8502], ["O", 0.7362, 0.3174, 0.5127], ["O", 0.6039, 0.0553, 0.8712], ["Hf", 0.2879, 0.7801, 0.7114], ["O", 0.3761, 0.1075, 0.7265], ["O", 0.7069, 0.0986, 0.9575], ["Y", 0.0796, 0.6173, 0.7035], ["Hf", 0.2144, 0.9106, 0.8057], ["Y", 0.6883, 0.8878, 0.661], ["Hf", 0.1228, 0.9151, 0.6288], ["Hf", 0.9122, 0.1323, 0.6891], ["O", 0.1715, 0.4272, 0.9439], ["O", 0.5183, 0.9099, 0.6355], ["Hf", 0.0355, 0.0512, 0.9295], ["O", 0.3136, 0.0475, 0.8278], ["O", 0.785, 0.5791, 0.6626], ["O", 0.5746, 0.8839, 0.5218], ["O", 0.1408, 0.1443, 0.9716], ["O", 0.6187, 0.0555, 0.6874], ["Y", 0.1883, 0.1043, 0.7137], ["O", 0.9962, 0.6571, 0.8517], ["Hf", 0.293, 0.1411, 0.6118], ["O", 0.7721, 0.1194, 0.8043], ["O", 0.2856, 0.5605, 0.5606], ["O", 0.5307, 0.4663, 0.5312], ["O", 0.8272, 0.8098, 0.5152], ["Hf", 0.5708, 0.5105, 0.9267], ["Y", 0.6611, 0.5496, 0.8198], ["O", 0.4451, 0.3847, 0.7288], ["Hf", 0.8905, 0.5322, 0.6144], ["O", 0.4524, 0.5771, 0.9629], ["O", 0.0062, 0.5017, 0.6609], ["O", 0.3592, 0.843, 0.9673], ["O", 0.9927, 0.0908, 0.7487], ["O", 0.4255, 0.2686, 0.5174], ["O", 0.4286, 0.6519, 0.733], ["Hf", 0.6769, 0.7515, 0.5505], ["O", 0.0543, 0.5255, 0.7715], ["O", 0.7695, 0.6269, 0.5785], ["Hf", 0.9407, 0.2648, 0.8801], ["O", 0.1557, 0.0587, 0.5902], ["Hf", 0.7737, 0.6399, 0.7208], ["O", 0.9343, 0.4171, 0.8968], ["Hf", 0.4467, 0.0193, 0.6805], ["Hf", 0.2301, 0.9676, 0.5366], ["Y", 0.7541, 0.9845, 0.8978], ["O", 0.8086, 0.8141, 0.8722], ["Hf", 0.33, 0.4722, 0.8562], ["O", 0.7931, 0.6682, 0.7911], ["Hf", 0.24, 0.2655, 0.9349], ["Y", 0.9918, 0.7705, 0.5433], ["O", 0.1008, 0.2004, 0.8958], ["O", 0.0226, 0.2669, 0.6954], ["Hf", 0.77, 0.7101, 0.9238], ["O", 0.6861, 0.5965, 0.8871], ["O", 0.1945, 0.9257, 0.7431], ["O", 0.0751, 0.9127, 0.5129], ["O", 0.5893, 0.186, 0.767]]}, "structure_after_r2scan": {"lattice_angstrom": [[11.81, 0.0, 0.0], [0.0, 11.81, 0.0], [0.0, 0.0, 31.963]], "sites_fractional": [["In", 0.0319, 0.026, 0.4642], ["In", 0.2711, 0.2395, 0.4785], ["In", 0.0128, 0.5102, 0.453], ["In", 0.2251, 0.7386, 0.4644], ["In", 0.5293, 0.9908, 0.4647], ["In", 0.7354, 0.2414, 0.4536], ["In", 0.5352, 0.5329, 0.4682], ["In", 0.7566, 0.7525, 0.4604], ["P", 0.1421, 0.3667, 0.419], ["P", 0.3814, 0.1171, 0.4222], ["P", 0.1217, 0.8765, 0.4149], ["P", 0.3764, 0.626, 0.4226], ["P", 0.6191, 0.3865, 0.4147], ["P", 0.8865, 0.1281, 0.4182], ["P", 0.6371, 0.8737, 0.4125], ["P", 0.8749, 0.6272, 0.4133], ["In", 0.0095, 0.2588, 0.3701], ["In", 0.2544, 0.0025, 0.3718], ["In", 0.0018, 0.7539, 0.3682], ["In", 0.2546, 0.4996, 0.3717], ["In", 0.4943, 0.2467, 0.3719], ["In", 0.7579, 0.0052, 0.3688], ["In", 0.497, 0.7486, 0.371], ["In", 0.7492, 0.4995, 0.368], ["P", 0.125, 0.125, 0.3233], ["P", 0.375, 0.375, 0.3233], ["P", 0.125, 0.625, 0.3233], ["P", 0.375, 0.875, 0.3233], ["P", 0.625, 0.125, 0.3233], ["P", 0.875, 0.375, 0.3233], ["P", 0.625, 0.625, 0.3233], ["P", 0.875, 0.875, 0.3233], ["In", 0.0, 0.0, 0.2771], ["In", 0.25, 0.25, 0.2771], ["In", 0.0, 0.5, 0.2771], ["In", 0.25, 0.75, 0.2771], ["In", 0.5, 0.0, 0.2771], ["In", 0.75, 0.25, 0.2771], ["In", 0.5, 0.5, 0.2771], ["In", 0.75, 0.75, 0.2771], ["P", 0.125, 0.375, 0.2309], ["P", 0.375, 0.125, 0.2309], ["P", 0.125, 0.875, 0.2309], ["P", 0.375, 0.625, 0.2309], ["P", 0.625, 0.375, 0.2309], ["P", 0.875, 0.125, 0.2309], ["P", 0.625, 0.875, 0.2309], ["P", 0.875, 0.625, 0.2309], ["In", 0.0, 0.25, 0.1847], ["In", 0.25, 0.0, 0.1847], ["In", 0.0, 0.75, 0.1847], ["In", 0.25, 0.5, 0.1847], ["In", 0.5, 0.25, 0.1847], ["In", 0.75, 0.0, 0.1847], ["In", 0.5, 0.75, 0.1847], ["In", 0.75, 0.5, 0.1847], ["P", 0.125, 0.125, 0.1386], ["P", 0.375, 0.375, 0.1386], ["P", 0.125, 0.625, 0.1386], ["P", 0.375, 0.875, 0.1386], ["P", 0.625, 0.125, 0.1386], ["P", 0.875, 0.375, 0.1386], ["P", 0.625, 0.625, 0.1386], ["P", 0.875, 0.875, 0.1386], ["In", 0.0036, 0.9975, 0.0909], ["In", 0.2483, 0.2488, 0.0891], ["In", 0.0031, 0.501, 0.0918], ["In", 0.2371, 0.7605, 0.0912], ["In", 0.5024, 0.9963, 0.0901], ["In", 0.7496, 0.2479, 0.0933], ["In", 0.49, 0.5082, 0.0947], ["In", 0.7515, 0.7481, 0.0915], ["P", 0.1263, 0.3811, 0.0431], ["P", 0.3814, 0.1206, 0.0402], ["P", 0.1334, 0.8905, 0.0387], ["P", 0.3542, 0.6215, 0.0487], ["P", 0.6211, 0.3852, 0.0519], ["P", 0.8667, 0.1147, 0.0477], ["P", 0.6152, 0.8581, 0.0422], ["P", 0.8969, 0.6449, 0.0454], ["In", 0.9828, 0.257, 0.0054], ["In", 0.2668, 0.0085, 0.9829], ["In", 0.0131, 0.7772, 0.9855], ["In", 0.2726, 0.4994, 0.9896], ["In", 0.4901, 0.2799, 0.0033], ["In", 0.7612, 0.9696, 0.999], ["In", 0.468, 0.7378, 0.9973], ["In", 0.7626, 0.5085, 0.0129], ["O", 0.7028, 0.8555, 0.9466], ["Hf", 0.8852, 0.7648, 0.8211], ["O", 0.3403, 0.6588, 0.8903], ["O", 0.8053, 0.9807, 0.7117], ["O", 0.6568, 0.3693, 0.812], ["O", 0.762, 0.2175, 0.7173], ["Y", 0.0424, 0.5569, 0.9092], ["Hf", 0.9237, 0.0707, 0.8101], ["O", 0.2038, 0.6645, 0.7464], ["O", 0.1453, 0.6965, 0.9472], ["O", 0.5364, 0.7064, 0.8099], ["O", 0.6503, 0.7646, 0.7077], ["O", 0.7982, 0.0952, 0.6354], ["O", 0.0229, 0.0204, 0.6773], ["O", 0.1559, 0.9419, 0.9272], ["Hf", 0.3887, 0.7418, 0.8378], ["Hf", 0.8747, 0.3256, 0.5473], ["Y", 0.8365, 0.0144, 0.5731], ["Y", 0.6329, 0.2083, 0.6342], ["O", 0.0455, 0.7848, 0.7897], ["O", 0.5373, 0.3289, 0.5884], ["O", 0.6797, 0.5999, 0.9654], ["O", 0.0013, 0.3879, 0.5898], ["O", 0.1675, 0.8338, 0.5815], ["Y", 0.6131, 0.5011, 0.6119], ["Hf", 0.7402, 0.2548, 0.9491], ["O", 0.3908, 0.8882, 0.8749], ["Y", 0.3573, 0.6689, 0.6051], ["Y", 0.0212, 0.3291, 0.7582], ["O", 0.5365, 0.6835, 0.5861], ["O", 0.3498, 0.3401, 0.9731], ["O", 0.7505, 0.245, 0.8856], ["O", 0.1771, 0.2393, 0.7678], ["O", 0.1029, 0.8079, 0.6824], ["Y", 0.3925, 0.3536, 0.6623], ["O", 0.6989, 0.8843, 0.59], ["O", 0.2274, 0.4622, 0.6956], ["Hf", 0.4187, 0.0603, 0.8739], ["O", 0.6765, 0.5207, 0.748], ["O", 0.4878, 0.4847, 0.8704], ["O", 0.2863, 0.8573, 0.5045], ["Y", 0.5209, 0.9793, 0.5714], ["Y", 0.9775, 0.8849, 0.7305], ["O", 0.2769, 0.6975, 0.6636], ["O", 0.2748, 0.3152, 0.8774], ["O", 0.6313, 0.1286, 0.5703], ["O", 0.2724, 0.314, 0.6001], ["O", 0.0003, 0.6147, 0.5854], ["Y", 0.1078, 0.4979, 0.5442], ["O", 0.5875, 0.3629, 0.6673], ["O", 0.1721, 0.099, 0.4951], ["O", 0.2364, 0.3828, 0.5151], ["Y", 0.1723, 0.1979, 0.835], ["O", 0.0913, 0.6398, 0.4946], ["O", 0.4383, 0.1616, 0.6396], ["Y", 0.3889, 0.2326, 0.7756], ["Y", 0.1076, 0.3593, 0.6484], ["O", 0.913, 0.1975, 0.9444], ["O", 0.4613, 0.2089, 0.8413], ["Hf", 0.5744, 0.2602, 0.5319], ["Y", 0.6303, 0.3513, 0.7343], ["O", 0.8741, 0.919, 0.7924], ["Hf", 0.1201, 0.6303, 0.8086], ["O", 0.2634, 0.9969, 0.6576], ["O", 0.3427, 0.0368, 0.5667], ["Hf", 0.3244, 0.5171, 0.7475], ["Hf", 0.2552, 0.7935, 0.9161], ["O", 0.9491, 0.8891, 0.6037], ["O", 0.3072, 0.6049, 0.8095], ["O", 0.8275, 0.3561, 0.989], ["O", 0.9245, 0.9447, 0.9633], ["O", 0.5938, 0.932, 0.7684], ["O", 0.4214, 0.8674, 0.7088], ["O", 0.6087, 0.1433, 0.4826], ["O", 0.2259, 0.2241, 0.6669], ["O", 0.3368, 0.1183, 0.9252], ["Hf", 0.3672, 0.4071, 0.5573], ["O", 0.3514, 0.8311, 0.7842], ["Hf", 0.6803, 0.061, 0.7495], ["O", 0.7783, 0.3877, 0.5974], ["O", 0.0858, 0.0291, 0.8253], ["O", 0.9151, 0.6783, 0.9429], ["O", 0.3229, 0.4007, 0.7991], ["O", 0.1553, 0.5191, 0.8571], ["Hf", 0.63, 0.2163, 0.8338], ["O", 0.9105, 0.0607, 0.8785], ["O", 0.5972, 0.353, 0.9483], ["O", 0.422, 0.4971, 0.6194], ["Hf", 0.5193, 0.7858, 0.7517], ["O", 0.8954, 0.1655, 0.5431], ["O", 0.9144, 0.7099, 0.7147], ["O", 0.961, 0.4222, 0.5064], ["O", 0.6404, 0.6551, 0.4947], ["O", 0.9786, 0.251, 0.8217], ["O", 0.2029, 0.7886, 0.8489], ["O", 0.7295, 0.3259, 0.512], ["O", 0.5889, 0.0576, 0.8728], ["Hf", 0.2667, 0.7952, 0.7129], ["O", 0.3559, 0.1083, 0.7281], ["O", 0.6959, 0.0982, 0.9589], ["Y", 0.0777, 0.6177, 0.6987], ["Hf", 0.2045, 0.9179, 0.8069], ["Y", 0.6828, 0.9081, 0.6592], ["Hf", 0.0998, 0.9197, 0.6312], ["Hf", 0.8882, 0.1291, 0.6894], ["O", 0.1638, 0.4309, 0.9433], ["O", 0.5117, 0.927, 0.6354], ["Hf", 0.024, 0.0512, 0.9302], ["O", 0.3018, 0.0607, 0.8249], ["O", 0.7578, 0.5649, 0.6616], ["O", 0.5677, 0.8874, 0.5169], ["O", 0.13, 0.1473, 0.9717], ["O", 0.5987, 0.0642, 0.6913], ["Y", 0.1664, 0.1099, 0.715], ["O", 0.9826, 0.6489, 0.8495], ["Hf", 0.2752, 0.141, 0.6123], ["O", 0.7548, 0.1158, 0.8072], ["O", 0.277, 0.5568, 0.5617], ["O", 0.5093, 0.4449, 0.5224], ["O", 0.8199, 0.7992, 0.5192], ["Hf", 0.5637, 0.5128, 0.9258], ["Y", 0.6489, 0.5549, 0.8188], ["O", 0.4338, 0.3789, 0.7307], ["Hf", 0.8811, 0.5232, 0.6157], ["O", 0.4456, 0.5816, 0.9609], ["O", 0.9848, 0.4932, 0.6655], ["O", 0.3538, 0.8469, 0.9648], ["O", 0.9703, 0.1072, 0.7512], ["O", 0.408, 0.2443, 0.5236], ["O", 0.4309, 0.639, 0.734], ["Hf", 0.668, 0.7397, 0.5521], ["O", 0.0583, 0.5102, 0.7681], ["O", 0.7579, 0.6172, 0.5805], ["Hf", 0.9275, 0.2678, 0.883], ["O", 0.1315, 0.0631, 0.5939], ["Hf", 0.7604, 0.6407, 0.7179], ["O", 0.9247, 0.42, 0.8992], ["Hf", 0.4297, 0.0233, 0.6812], ["Hf", 0.2023, 0.9663, 0.5384], ["Y", 0.7398, 0.9845, 0.898], ["O", 0.7995, 0.8152, 0.8724], ["Hf", 0.3202, 0.473, 0.8553], ["O", 0.7813, 0.673, 0.7888], ["Hf", 0.2291, 0.2683, 0.9348], ["Y", 0.9899, 0.7703, 0.5489], ["O", 0.0887, 0.203, 0.8962], ["O", 0.0057, 0.2601, 0.693], ["Hf", 0.762, 0.7112, 0.9239], ["O", 0.6762, 0.6008, 0.8861], ["O", 0.1725, 0.9322, 0.745], ["O", 0.0319, 0.9341, 0.5192], ["O", 0.5739, 0.1903, 0.7698]]}, "definitions": "The barrier for holes is the channel's valence edge less the insulator's, and that for electrons is the insulator's conduction edge less the channel's. By our own rule, the glass's valence edge passes over one filled level for every 20 anions, which in oxides usually puts it 0.2 to 0.7 eV under the highest, and with nitrogen can put it further. Its conduction edge passes over up to as many empty levels that are spread over fewer than ten atoms.", "run_times": ["r²SCAN and HSE06 on the channel's crystal in our DFT code (8 atoms): 28 s on 16 vCPUs (AMD EPYC).", "melt, quench and vibrations of the glass with PET-MAD, 6 runs (98 atoms): 840 to 2,574 s each on 4 vCPUs (AMD EPYC, Intel Xeon).", "r²SCAN relaxation of the glass in our DFT code, 6 runs (98 atoms): 110 to 1,325 s each on 16 vCPUs (AMD EPYC, Intel Xeon).", "levels of the glass in our DFT code, once with HSE06 and twice with dielectric-dependent PBE0, 6 runs (98 atoms): 412 to 1,794 s each on 16 vCPUs (AMD EPYC, Intel Xeon).", "melt and quench of the insulator on the channel with PET-MAD, 10 runs (240 atoms): 470 to 1,555 s each on 16 vCPUs (AMD EPYC, Intel Xeon).", "r²SCAN relaxation of the stack in our DFT code, 10 runs (240 atoms): 395 to 1,378 s each on 16 vCPUs (AMD EPYC, Intel Xeon)."]}